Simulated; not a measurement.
{"formula": "C12H16AgBF4N4O2", "space_group": "P-4", "property": "infrared spectrum", "method": {"name": "r²SCAN+rVV10, from the harmonic vibrations at Γ and the Born charges, with the response to a field in r²SCAN", "program": "dft", "known_error": "In our tests of r²SCAN on 200 measured infrared and Raman lines of 41 crystals, half of the frequencies were within 1.6% and nine in ten within 7%, soft ones worst, but no intensity was compared with a measurement."}, "notes": ["By symmetry, the optical modes are 28A, seen in Raman spectra alone; and 29B + 30E, seen in both Raman and infrared spectra.", "Only a few kinds of bond are examined in naming a mode's motion, so it may also stretch others.", "The lines are at their harmonic, transverse frequencies. Stability away from Γ wasn't calculated. Intensities are areas, averaged over directions and for a mole of the formula as it's written. A relative one has the largest as 100, and is null where symmetry forbids the line. Brackets give the direction of the field that is absorbed. Only the main shares of the kinetic energy are given.", "Harmonic stretches of bonds to H lie several per cent above the real ones.", "The remaining notes are on the crystal's structure and ground state.", "r²SCAN+rVV10 puts Cu's and Ag's filled d levels too high, so such a compound's gap is typically 0.6 to 1.1 eV too narrow, and can close."], "structure": {"cell": {"a": 8.59, "c": 5.483}, "sites": [["Ag", "1a", 0, 0, 0], ["B", "1c", 0.5, 0.5, 0], ["C", "4h", 0.0979, 0.4077, 0.2218], ["C", "4h", 0.156, 0.2407, 0.5767], ["C", "4h", 0.2219, 0.3311, 0.3795], ["O", "2g", 0, 0.5, 0.3713], ["N", "4h", 0.1022, 0.1702, 0.7341], ["H", "4h", 0.0283, 0.3199, 0.1266], ["H", "4h", 0.1576, 0.4794, 0.0858], ["H", "4h", 0.2985, 0.4187, 0.4598], ["H", "4h", 0.2938, 0.2546, 0.2664], ["F", "4h", 0.3936, 0.4198, 0.8524]], "relaxed_in": "r²SCAN+rVV10", "starting_structure": "a measured one from the Crystallography Open Database"}, "values": {"infrared_active_lines": 59, "strongest_line_cm-1": 1055, "its_intensity_km_per_mol": 1627, "total_intensity_km_per_mol": 4645, "highest_polar_longitudinal_frequency_cm-1": 3100, "lines": [{"frequency_cm-1": 40, "symmetry": "E (⊥ c)", "relative_intensity": 0, "raman_active": true, "kinetic_energy": "Ag 39%, C 25%, F 20%"}, {"frequency_cm-1": 54, "symmetry": "E (⊥ c)", "relative_intensity": 0, "raman_active": true, "kinetic_energy": "F 61%, C 20%"}, {"frequency_cm-1": 62, "symmetry": "B (∥ c)", "relative_intensity": 0, "raman_active": true, "kinetic_energy": "Ag 45%, C 29%"}, {"frequency_cm-1": 73, "symmetry": "E (⊥ c)", "relative_intensity": 1, "raman_active": true, "kinetic_energy": "F 28%, C 28%, N 19%"}, {"frequency_cm-1": 73, "symmetry": "A", "relative_intensity": null, "raman_active": true, "kinetic_energy": "F 48%, C 26%, N 17%"}, {"frequency_cm-1": 88, "symmetry": "A", "relative_intensity": null, "raman_active": true, "kinetic_energy": "F 50%, N 26%, C 19%"}, {"frequency_cm-1": 92, "symmetry": "B (∥ c)", "relative_intensity": 0, "raman_active": true, "kinetic_energy": "N 41%, C 23%, F 20%"}, {"frequency_cm-1": 99, "symmetry": "E (⊥ c)", "relative_intensity": 0, "raman_active": true, "kinetic_energy": "N 44%, C 26%, F 15%"}, {"frequency_cm-1": 102, "symmetry": "A", "relative_intensity": null, "raman_active": true, "kinetic_energy": "C 45%, N 45%"}, {"frequency_cm-1": 107, "symmetry": "E (⊥ c)", "relative_intensity": 2, "raman_active": true, "kinetic_energy": "F 22%, C 22%, O 21%"}, {"frequency_cm-1": 114, "symmetry": "B (∥ c)", "relative_intensity": 2, "raman_active": true, "kinetic_energy": "F 36%, C 34%"}, {"frequency_cm-1": 124, "symmetry": "E (⊥ c)", "relative_intensity": 7, "raman_active": true, "kinetic_energy": "C 42%, F 21%, N 18%", "motion": "turns C₆H₈ON₂ groups"}, {"frequency_cm-1": 125, "symmetry": "B (∥ c)", "relative_intensity": 1, "raman_active": true, "kinetic_energy": "N 57%, C 29%", "motion": "bends C₆H₈ON₂ groups"}, {"frequency_cm-1": 142, "symmetry": "A", "relative_intensity": null, "raman_active": true, "kinetic_energy": "C 42%, N 38%, H 17%", "motion": "bends C₆H₈ON₂ groups"}, {"frequency_cm-1": 146, "symmetry": "E (⊥ c)", "relative_intensity": 0, "raman_active": true, "kinetic_energy": "O 29%, N 29%, C 26%"}, {"frequency_cm-1": 172, "symmetry": "A", "relative_intensity": null, "raman_active": true, "kinetic_energy": "C 47%, N 30%"}, {"frequency_cm-1": 186, "symmetry": "B (∥ c)", "relative_intensity": 0, "raman_active": true, "kinetic_energy": "C 41%, N 19%, O 19%", "motion": "bends C₆H₈ON₂ groups"}, {"frequency_cm-1": 194, "symmetry": "E (⊥ c)", "relative_intensity": 2, "raman_active": true, "kinetic_energy": "C 34%, N 22%, O 20%", "motion": "bends C₆H₈ON₂ groups"}, {"frequency_cm-1": 226, "symmetry": "A", "relative_intensity": null, "raman_active": true, "kinetic_energy": "C 46%, H 37%, N 16%", "motion": "bends C₆H₈ON₂ groups"}, {"frequency_cm-1": 227, "symmetry": "B (∥ c)", "relative_intensity": 0, "raman_active": true, "kinetic_energy": "C 43%, H 33%, N 19%", "motion": "bends C₆H₈ON₂ groups"}, {"frequency_cm-1": 234, "symmetry": "E (⊥ c)", "relative_intensity": 0, "raman_active": true, "kinetic_energy": "C 40%, N 30%, H 26%", "motion": "bends C₆H₈ON₂ groups"}, {"frequency_cm-1": 259, "symmetry": "A", "relative_intensity": null, "raman_active": true, "kinetic_energy": "C 47%, N 27%", "motion": "bends C₆H₈ON₂ groups"}, {"frequency_cm-1": 266, "symmetry": "B (∥ c)", "relative_intensity": 0, "raman_active": true, "kinetic_energy": "C 42%, N 29%, H 17%", "motion": "bends C₆H₈ON₂ groups"}, {"frequency_cm-1": 352, "symmetry": "A", "relative_intensity": null, "raman_active": true, "kinetic_energy": "F 99%", "motion": "bends BF₄ groups"}, {"frequency_cm-1": 353, "symmetry": "B (∥ c)", "relative_intensity": 0, "raman_active": true, "kinetic_energy": "F 99%", "motion": "bends BF₄ groups"}, {"frequency_cm-1": 388, "symmetry": "A", "relative_intensity": null, "raman_active": true, "kinetic_energy": "C 65%", "motion": "bends C₆H₈ON₂ groups"}, {"frequency_cm-1": 389, "symmetry": "E (⊥ c)", "relative_intensity": 1, "raman_active": true, "kinetic_energy": "C 60%, H 19%, N 19%", "motion": "bends C₆H₈ON₂ groups"}, {"frequency_cm-1": 391, "symmetry": "B (∥ c)", "relative_intensity": 0, "raman_active": true, "kinetic_energy": "C 57%, N 22%, H 19%", "motion": "bends C₆H₈ON₂ groups"}, {"frequency_cm-1": 398, "symmetry": "E (⊥ c)", "relative_intensity": 1, "raman_active": true, "kinetic_energy": "C 53%, H 26%", "motion": "bends C₆H₈ON₂ groups"}, {"frequency_cm-1": 399, "symmetry": "A", "relative_intensity": null, "raman_active": true, "kinetic_energy": "C 55%, H 26%", "motion": "bends C₆H₈ON₂ groups"}, {"frequency_cm-1": 403, "symmetry": "B (∥ c)", "relative_intensity": 0, "raman_active": true, "kinetic_energy": "C 60%, H 19%", "motion": "bends C₆H₈ON₂ groups"}, {"frequency_cm-1": 518, "symmetry": "B (∥ c)", "relative_intensity": 0, "raman_active": true, "kinetic_energy": "F 92%", "motion": "bends BF₄ groups"}, {"frequency_cm-1": 521, "symmetry": "E (⊥ c)", "relative_intensity": 1, "raman_active": true, "kinetic_energy": "F 92%", "motion": "bends BF₄ groups"}, {"frequency_cm-1": 605, "symmetry": "E (⊥ c)", "relative_intensity": 1, "raman_active": true, "kinetic_energy": "C 66%, H 24%", "motion": "bends C₆H₈ON₂ groups"}, {"frequency_cm-1": 609, "symmetry": "A", "relative_intensity": null, "raman_active": true, "kinetic_energy": "C 69%, H 25%", "motion": "bends C₆H₈ON₂ groups"}, {"frequency_cm-1": 610, "symmetry": "B (∥ c)", "relative_intensity": 0, "raman_active": true, "kinetic_energy": "C 69%, H 25%", "motion": "bends C₆H₈ON₂ groups"}, {"frequency_cm-1": 771, "symmetry": "A", "relative_intensity": null, "raman_active": true, "kinetic_energy": "F 100%", "motion": "stretches B–F symmetrically"}, {"frequency_cm-1": 800, "symmetry": "B (∥ c)", "relative_intensity": 0, "raman_active": true, "kinetic_energy": "H 50%, C 38%", "motion": "bends C₆H₈ON₂ groups"}, {"frequency_cm-1": 802, "symmetry": "A", "relative_intensity": null, "raman_active": true, "kinetic_energy": "H 51%, C 38%", "motion": "bends C₆H₈ON₂ groups"}, {"frequency_cm-1": 856, "symmetry": "E (⊥ c)", "relative_intensity": 0, "raman_active": true, "kinetic_energy": "C 49%, H 33%, N 17%"}, {"frequency_cm-1": 878, "symmetry": "B (∥ c)", "relative_intensity": 0, "raman_active": true, "kinetic_energy": "C 53%, H 23%, N 21%", "motion": "stretches C–C"}, {"frequency_cm-1": 881, "symmetry": "A", "relative_intensity": null, "raman_active": true, "kinetic_energy": "C 53%, H 24%, N 22%", "motion": "stretches C–C"}, {"frequency_cm-1": 895, "symmetry": "E (⊥ c)", "relative_intensity": 0, "raman_active": true, "kinetic_energy": "C 50%, H 37%", "motion": "bends C₆H₈ON₂ groups"}, {"frequency_cm-1": 1011, "symmetry": "E (⊥ c)", "relative_intensity": 0, "raman_active": true, "kinetic_energy": "C 52%, H 37%"}, {"frequency_cm-1": 1031, "symmetry": "B (∥ c)", "relative_intensity": 26, "raman_active": true, "kinetic_energy": "B 35%, H 31%, C 22%"}, {"frequency_cm-1": 1040, "symmetry": "A", "relative_intensity": null, "raman_active": true, "kinetic_energy": "H 48%, C 43%", "motion": "bends C₆H₈ON₂ groups"}, {"frequency_cm-1": 1054, "symmetry": "B (∥ c)", "relative_intensity": 14, "raman_active": true, "kinetic_energy": "C 37%, H 32%, B 20%"}, {"frequency_cm-1": 1055, "symmetry": "E (⊥ c)", "relative_intensity": 100, "raman_active": true, "kinetic_energy": "B 65%, F 16%", "motion": "stretches B–F antisymmetrically"}, {"frequency_cm-1": 1064, "symmetry": "A", "relative_intensity": null, "raman_active": true, "kinetic_energy": "C 51%, H 31%, O 18%"}, {"frequency_cm-1": 1068, "symmetry": "B (∥ c)", "relative_intensity": 0, "raman_active": true, "kinetic_energy": "C 51%, O 21%", "motion": "stretches C–O symmetrically"}, {"frequency_cm-1": 1075, "symmetry": "A", "relative_intensity": null, "raman_active": true, "kinetic_energy": "C 62%, H 33%"}, {"frequency_cm-1": 1077, "symmetry": "B (∥ c)", "relative_intensity": 6, "raman_active": true, "kinetic_energy": "C 46%, H 35%", "motion": "bends C₆H₈ON₂ groups"}, {"frequency_cm-1": 1089, "symmetry": "E (⊥ c)", "relative_intensity": 9, "raman_active": true, "kinetic_energy": "H 46%, C 41%", "motion": "bends C₆H₈ON₂ groups"}, {"frequency_cm-1": 1117, "symmetry": "E (⊥ c)", "relative_intensity": 29, "raman_active": true, "kinetic_energy": "C 44%, O 36%", "motion": "stretches C–O antisymmetrically"}, {"frequency_cm-1": 1228, "symmetry": "A", "relative_intensity": null, "raman_active": true, "kinetic_energy": "H 85%", "motion": "bends C₆H₈ON₂ groups"}, {"frequency_cm-1": 1233, "symmetry": "E (⊥ c)", "relative_intensity": 5, "raman_active": true, "kinetic_energy": "H 78%, C 17%", "motion": "bends C₆H₈ON₂ groups"}, {"frequency_cm-1": 1236, "symmetry": "B (∥ c)", "relative_intensity": 1, "raman_active": true, "kinetic_energy": "H 86%", "motion": "bends C₆H₈ON₂ groups"}, {"frequency_cm-1": 1268, "symmetry": "E (⊥ c)", "relative_intensity": 4, "raman_active": true, "kinetic_energy": "H 75%, C 20%", "motion": "bends C₆H₈ON₂ groups"}, {"frequency_cm-1": 1271, "symmetry": "B (∥ c)", "relative_intensity": 3, "raman_active": true, "kinetic_energy": "H 75%, C 22%", "motion": "bends C₆H₈ON₂ groups"}, {"frequency_cm-1": 1275, "symmetry": "A", "relative_intensity": null, "raman_active": true, "kinetic_energy": "H 75%, C 22%", "motion": "bends C₆H₈ON₂ groups"}, {"frequency_cm-1": 1335, "symmetry": "A", "relative_intensity": null, "raman_active": true, "kinetic_energy": "H 73%, C 26%", "motion": "bends C₆H₈ON₂ groups"}, {"frequency_cm-1": 1339, "symmetry": "E (⊥ c)", "relative_intensity": 3, "raman_active": true, "kinetic_energy": "H 75%, C 24%", "motion": "bends C₆H₈ON₂ groups"}, {"frequency_cm-1": 1341, "symmetry": "B (∥ c)", "relative_intensity": 0, "raman_active": true, "kinetic_energy": "H 72%, C 27%", "motion": "bends C₆H₈ON₂ groups"}, {"frequency_cm-1": 1383, "symmetry": "E (⊥ c)", "relative_intensity": 6, "raman_active": true, "kinetic_energy": "H 83%, C 17%", "motion": "bends C₆H₈ON₂ groups"}, {"frequency_cm-1": 1416, "symmetry": "A", "relative_intensity": null, "raman_active": true, "kinetic_energy": "H 90%", "motion": "bends C₆H₈ON₂ groups"}, {"frequency_cm-1": 1424, "symmetry": "E (⊥ c)", "relative_intensity": 9, "raman_active": true, "kinetic_energy": "H 92%", "motion": "bends C₆H₈ON₂ groups"}, {"frequency_cm-1": 1430, "symmetry": "B (∥ c)", "relative_intensity": 3, "raman_active": true, "kinetic_energy": "H 78%, C 20%", "motion": "bends C₆H₈ON₂ groups"}, {"frequency_cm-1": 1433, "symmetry": "A", "relative_intensity": null, "raman_active": true, "kinetic_energy": "H 74%, C 24%", "motion": "bends C₆H₈ON₂ groups"}, {"frequency_cm-1": 1434, "symmetry": "B (∥ c)", "relative_intensity": 2, "raman_active": true, "kinetic_energy": "H 85%", "motion": "bends C₆H₈ON₂ groups"}, {"frequency_cm-1": 1486, "symmetry": "E (⊥ c)", "relative_intensity": 0, "raman_active": true, "kinetic_energy": "H 93%", "motion": "bends C₆H₈ON₂ groups"}, {"frequency_cm-1": 1505, "symmetry": "A", "relative_intensity": null, "raman_active": true, "kinetic_energy": "H 92%", "motion": "bends C₆H₈ON₂ groups"}, {"frequency_cm-1": 1508, "symmetry": "B (∥ c)", "relative_intensity": 3, "raman_active": true, "kinetic_energy": "H 93%", "motion": "bends C₆H₈ON₂ groups"}, {"frequency_cm-1": 2326, "symmetry": "E (⊥ c)", "relative_intensity": 8, "raman_active": true, "kinetic_energy": "C 61%, N 39%", "motion": "stretches C–N"}, {"frequency_cm-1": 2327, "symmetry": "B (∥ c)", "relative_intensity": 9, "raman_active": true, "kinetic_energy": "C 61%, N 39%", "motion": "stretches C–N"}, {"frequency_cm-1": 2330, "symmetry": "A", "relative_intensity": null, "raman_active": true, "kinetic_energy": "C 61%, N 39%", "motion": "stretches C–N"}, {"frequency_cm-1": 3008, "symmetry": "E (⊥ c)", "relative_intensity": 2, "raman_active": true, "kinetic_energy": "H 95%", "motion": "stretches C–H symmetrically"}, {"frequency_cm-1": 3013, "symmetry": "A", "relative_intensity": null, "raman_active": true, "kinetic_energy": "H 95%", "motion": "stretches C–H symmetrically"}, {"frequency_cm-1": 3013, "symmetry": "B (∥ c)", "relative_intensity": 8, "raman_active": true, "kinetic_energy": "H 95%", "motion": "stretches C–H symmetrically"}, {"frequency_cm-1": 3043, "symmetry": "A", "relative_intensity": null, "raman_active": true, "kinetic_energy": "H 94%", "motion": "stretches C–H symmetrically"}, {"frequency_cm-1": 3044, "symmetry": "E (⊥ c)", "relative_intensity": 2, "raman_active": true, "kinetic_energy": "H 94%", "motion": "stretches C–H symmetrically"}, {"frequency_cm-1": 3045, "symmetry": "B (∥ c)", "relative_intensity": 0, "raman_active": true, "kinetic_energy": "H 94%", "motion": "stretches C–H symmetrically"}, {"frequency_cm-1": 3058, "symmetry": "E (⊥ c)", "relative_intensity": 4, "raman_active": true, "kinetic_energy": "H 91%", "motion": "stretches C–H antisymmetrically"}, {"frequency_cm-1": 3064, "symmetry": "A", "relative_intensity": null, "raman_active": true, "kinetic_energy": "H 90%", "motion": "stretches C–H antisymmetrically"}, {"frequency_cm-1": 3064, "symmetry": "B (∥ c)", "relative_intensity": 0, "raman_active": true, "kinetic_energy": "H 90%", "motion": "stretches C–H antisymmetrically"}, {"frequency_cm-1": 3100, "symmetry": "E (⊥ c)", "relative_intensity": 1, "raman_active": true, "kinetic_energy": "H 91%", "motion": "stretches C–H antisymmetrically"}, {"frequency_cm-1": 3100, "symmetry": "A", "relative_intensity": null, "raman_active": true, "kinetic_energy": "H 91%", "motion": "stretches C–H antisymmetrically"}, {"frequency_cm-1": 3100, "symmetry": "B (∥ c)", "relative_intensity": 0, "raman_active": true, "kinetic_energy": "H 91%", "motion": "stretches C–H antisymmetrically"}]}, "ground_state": {"method": "r²SCAN+rVV10", "program": "dft", "energy_above_hull_meV_per_atom": 293, "magnetic_order": "none"}, "notes_on_the_results": {"notes": ["The Born charges, as means over directions and each element's atoms, are 0.87 for Ag, 2.46 for B, 0.34 for C, −1.06 for O, −0.51 for N, 0.04 for H and −0.96 for F. A line's dipole needn't follow from the mean Born charges, since their principal values run from −0.14 to 1.24 for C, from −1.81 to −0.55 for O and from −1.45 to −0.67 for F.", "The remaining notes are on the crystal's structure and ground state.", "Its volume ends 12% smaller than in the measured structure from which it began. The calculation leaves out thermal and zero-point expansion."]}, "run_times": {"this_property": ["r²SCAN+rVV10 finite-difference Γ-point phonons with their ground state (40 atoms, 24 k-points): 3.8 min on 16 vCPUs (AMD EPYC).", "r²SCAN DFPT permittivity and Born charges with their ground state (40 atoms, 24 k-points, further k-points of its own for the field's response): 13 s on 16 vCPUs (AMD EPYC).", "Together these used 63 vCPU-minutes."]}}